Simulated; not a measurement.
{"formula": "ZrIrGa", "space_group": "P-62m", "property": "relaxed structure and formation energy", "method": {"name": "r²SCAN", "program": "dft", "known_error": "On alloys and other crystals with few anions or none in our tests, it missed measured formation enthalpies by 0.05 eV per atom and volumes by 1.5% on average. Its competing phases and elements may have used one too. Put on one zero, their energies agreed within 0.13 meV per atom in nine of ten, but about one magnetic run in fifty ended in another state."}, "notes": ["A learned potential took the relaxation's first steps, and DFT finished it. No distortion of lower symmetry was looked for, except any that an order of spins or orbitals brings, so the crystal may be unstable against one.", "The values with spin–orbit coupling rest on a further run, with no atom moved. All the others leave it out.", "The hull is built from a list of measured and predicted phases of these elements, in the same method. Most of those were relaxed by a learned potential and then loosely by DFT, which in a few left the potential's cell as it was.", "In our tests the cohesive energies of 22 transition metals missed by 0.4 eV per atom on average, and a compound carries its elements' errors in proportion.", "The states at the Fermi level are averaged over about 0.1 eV.", "A label such as Ir1 counts that element's sites, in the structure's order.", "The formation energy is relative to ω-Zr (lower in r²SCAN than its usual form), fcc Ir and α-Ga.", "Our list of phases has no other structure of this formula, so none was compared."], "values": {"formation_energy_eV_per_atom": -0.933, "energy_above_hull_meV_per_atom": 0, "cohesive_energy_eV_per_atom": 6.15, "band_gap_eV": 0.0, "states_at_fermi_level_per_eV_per_atom": 0.49, "unenhanced_sommerfeld_coefficient_mJ_per_K2_per_mol_of_atoms": 1.14, "density_g_per_cm3": 11.39, "volume_Å3_per_atom": 17.16, "magnetic_order": "none", "formation_energy_with_spin_orbit_eV_per_atom": -0.928, "band_gap_with_spin_orbit_eV": 0.0, "states_at_fermi_level_with_spin_orbit_per_eV_per_atom": 0.48, "dimensions_of_bonding": 3, "is_polar": false, "nearest_neighbours_Å": {"Ir–Ga": 2.58, "Zr–Ir": 2.8}, "neighbours": {"Zr": "5 Ir (4 at 2.80 and 1 at 2.86 Å), 6 Ga (2 at 2.97 and 4 at 3.05 Å) and 2 Zr at 3.44 Å", "Ir1": "6 Ga at 2.58 Å and 3 Zr at 2.86 Å", "Ir2": "3 Ga at 2.67 Å and 6 Zr at 2.80 Å", "Ga": "4 Ir (2 at 2.58 and 2 at 2.67 Å) and 6 Zr (2 at 2.97 and 4 at 3.05 Å)"}, "shortest_distances_of_other_pairs_Å": {"Ga–Ga": 3.34, "Ir–Ir": 3.44}, "lowest_mixture_of_other_formulas": [{"formula": "ZrIrGa2", "space_group": "I4mm", "share_of_atoms": 0.667, "formation_energy_eV_per_atom": -0.794, "structure_is_by_analogy": true}, {"formula": "ZrIr", "space_group": "Cmcm", "share_of_atoms": 0.333, "formation_energy_eV_per_atom": -0.972, "structure_is_from": "the Materials Project"}], "energy_above_that_mixture_meV_per_atom": -79}, "structure": {"cell": {"a": 7.205, "c": 3.435}, "sites": [["Zr", "3f", 0.3968, 0, 0], ["Ir", "1a", 0, 0, 0], ["Ir", "2d", "1/3", "2/3", 0.5], ["Ga", "3g", 0.7326, 0, 0.5]], "relaxed_in": "r²SCAN", "before_relaxation": {"source": "a calculated one from the Alexandria database", "space_group": "P-62m", "cell": {"a": 7.379, "c": 3.321}, "sites": [["Zr", "3f", 0.3895, 0, 0], ["Ir", "1a", 0, 0, 0], ["Ir", "2d", "1/3", "2/3", 0.5], ["Ga", "3g", 0.7252, 0, 0.5]]}}, "notes_on_the_results": {"notes": ["The relaxed crystal is itself among the listed phases, one built by analogy with a form of ZrRhGa.", "No lower state came from starting with parallel or opposed spins. The first, coarse run had moments, which died in the relaxation."]}, "run_times": {"relaxation_and_ground_state": ["The learned potential PET-MAD, first guess at the structure, which DFT may not use (9 atoms): 13 s on 4 vCPUs (Intel Xeon).", "r²SCAN single point, 8 runs: from 9 s (9 atoms, 250 k-points, light settings) to 36 s (18 atoms, 5×5×5 k-mesh, spin-polarised, light settings) on 4 vCPUs (AMD EPYC), summing to 2.4 min.", "r²SCAN single point, 2 runs (18 atoms, 180 k-points, spin-polarised, light settings): 25 to 42 s each on 16 vCPUs (AMD EPYC).", "r²SCAN relaxation, 2 runs (9 atoms, 300 k-points, spin-polarised): 25 s (9 steps) and 29 s (8 steps) on 16 vCPUs (AMD EPYC).", "r²SCAN single point with band energies (9 atoms, 432 k-points, bands at 140 k-points): 15 s on 16 vCPUs (AMD EPYC).", "r²SCAN single point with density of states (9 atoms, 144 k-points, 1,152-point k-mesh for the density of states): 20 s on 4 vCPUs (AMD EPYC).", "r²SCAN+SOC single point with density of states (9 atoms, 144 k-points, 1,152-point k-mesh for the density of states): 35 s on 16 vCPUs (AMD EPYC).", "Together these used 57 vCPU-minutes."]}}